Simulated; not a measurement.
{"formula": "CrFeAl2", "space_group": "Fm-3m", "property": "relaxed structure and formation energy", "method": {"name": "r²SCAN", "program": "dft", "known_error": "On magnetic metals in our tests, it missed measured formation enthalpies by 0.08 eV per atom and volumes by 2% on average. Its competing phases and elements may have used any of our builds. Put on one zero, their energies agreed within 0.13 meV per atom in nine of ten, but about one magnetic run in fifty ended in another state."}, "notes": ["A learned potential took the relaxation's first steps, and DFT finished it. No distortion of lower symmetry was looked for, except any that an order of spins or orbitals brings, so the crystal may be unstable against one.", "The hull is built from a list of measured and predicted phases of these elements, in the same method. Most of those were relaxed by a learned potential and then loosely by DFT, which in a few left the potential's cell as it was.", "In our tests the cohesive energies of 22 transition metals missed by 0.4 eV per atom on average, and a compound carries its elements' errors in proportion.", "The states at the Fermi level are averaged over about 0.1 eV.", "The formation energy is relative to antiferromagnetic bcc Cr, ferromagnetic bcc Fe and fcc Al.", "Our list of phases has no other structure of this formula, so none was compared.", "r²SCAN puts the magnetic metals Cr, Fe and Co too low in energy beside many of their compounds, so one that has been made can seem unstable, most of all where that element is among its competing phases. In our tests, the formation energies of CoSb, Co₂P, Zr₂Co, HfCo₂, FeGe, FeSi and Cr₃Si lay about 0.1 to 0.2 eV per atom above measured ones, but those of Pt's alloys with Cr or Fe (CrPt₃, FePt, FePt₃ and Fe₃Pt) lay about as far below.", "r²SCAN can give a metal moments that are too large, or that the real one lacks, and can choose the wrong order."], "values": {"formation_energy_eV_per_atom": -0.186, "energy_above_hull_meV_per_atom": 52, "cohesive_energy_eV_per_atom": 4.02, "band_gap_eV": 0.0, "states_at_fermi_level_per_eV_per_atom": 0.44, "unenhanced_sommerfeld_coefficient_mJ_per_K2_per_mol_of_atoms": 1.03, "density_g_per_cm3": 5.23, "volume_Å3_per_atom": 12.85, "magnetic_order": "ferromagnetic", "kind_of_order_is_decided_in_this_method": true, "net_moment_μB_per_formula_unit": 3.27, "dimensions_of_bonding": 3, "is_polar": false, "nearest_neighbours_Å": {"Cr–Al": 2.56, "Fe–Al": 2.56}, "neighbours": {"Cr": "8 Al at 2.56 Å and 6 Fe at 2.95 Å", "Fe": "8 Al at 2.56 Å and 6 Cr at 2.95 Å", "Al": "4 Cr at 2.56 Å, 4 Fe at 2.56 Å and 6 Al at 2.95 Å"}, "lowest_mixture_of_other_formulas": [{"formula": "CrAl", "space_group": "Pm-3m", "share_of_atoms": 0.5, "formation_energy_eV_per_atom": -0.232, "structure_is_by_analogy": true}, {"formula": "Fe3Al4", "space_group": "C2/m", "share_of_atoms": 0.35, "formation_energy_eV_per_atom": -0.251, "structure_is_by_analogy": true}, {"formula": "Fe2Al", "space_group": "P-3m1", "share_of_atoms": 0.15, "formation_energy_eV_per_atom": -0.227, "structure_is_from": "Alexandria"}], "energy_above_that_mixture_meV_per_atom": 52}, "structure": {"cell": {"a": 5.903}, "sites": [["Cr", "4a", 0, 0, 0], ["Fe", "4b", 0.5, 0.5, 0.5], ["Al", "8c", 0.25, 0.25, 0.25]], "relaxed_in": "r²SCAN", "before_relaxation": {"source": "a calculated one from the Alexandria database", "space_group": "Fm-3m", "cell": {"a": 5.9}, "sites": [["Cr", "4a", 0, 0, 0], ["Fe", "4b", 0.5, 0.5, 0.5], ["Al", "8c", 0.25, 0.25, 0.25]]}}, "run_times": {"relaxation_and_ground_state": ["The learned potential PET-OMat, first guess at the structure, which DFT may not use (4 atoms): 10 s on 4 vCPUs (AMD EPYC).", "r²SCAN single point, 14 runs (spin-polarised): from 5 s (4 atoms, 6×6×6 k-mesh) to 21 s (8 atoms, 864 k-points) on 4 vCPUs (AMD EPYC), summing to 2.5 min.", "r²SCAN single point, 2 runs (16 atoms, 256 k-points, spin-polarised, light settings): 12 to 16 s each on 16 vCPUs (AMD EPYC).", "r²SCAN relaxation, 2 runs (4 atoms, 9×9×9 k-mesh, spin-polarised, 5 steps): 9 to 11 s each on 4 vCPUs (AMD EPYC).", "r²SCAN relaxation, 5 runs (spin-polarised): from 9 s (8 atoms, 384 k-points, 4 steps) to 12 s (8 atoms, 392 k-points, 11 steps) on 16 vCPUs (AMD EPYC), summing to 53 s.", "r²SCAN single point (8 atoms, 512 k-points, spin-polarised, light settings): 19 s on 4 vCPUs (AMD EPYC).", "r²SCAN single point with band energies (4 atoms, 16×16×16 k-mesh, bands at 145 k-points, spin-polarised): 18 s on 4 vCPUs (AMD EPYC).", "Together these used 36 vCPU-minutes."]}}